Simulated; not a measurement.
{"step": "Ta(CH3)3Cl2* + H* → Ta(CH3)3Cl* + HCl*", "face": "ε-TaN(10-11)", "about": "Part of a network of reactions for the thermal atomic layer deposition of TaN on itself. The slab was cut from the crystal at rev-vdW-DF2's lattice (a = 5.210, c = 2.913 Å), and is 9.2 Å thick, with its lowest 58% of atoms held and N outermost. In rev-vdW-DF2 it had the lowest surface energy of 12 endings with the film's own formula, of 4 low-index faces that aren't polar, each in its smallest cell. In rev-vdW-DF2's tests of this slab with Cl, CO and an adatom, a finer k-mesh than the energies' moved an energy of adsorption by up to 0.02 eV (0.7%), a wider cell (where the site was the same) by 0.006 eV (0.3%), and more held layers by 0.03 eV (1.1%), where the percentages are of those energies' mean size. Vibrations are taken on a rigid slab, so by the reduced mass the stretch of a bond to one of its N, other than H's, can be a quarter or more too low. The film is taken to be this form of the crystal, though it may grow in another, or be amorphous.", "method": "Plane-wave PAW DFT in our DFT code. rev-vdW-DF2 made the structures and vibrations, from starts that learned potentials proposed, and r²SCAN+rVV10, optB88-vdW and RPBE are single points on those structures. optB88-vdW is close kin to rev-vdW-DF2, so their agreement shows little, and RPBE has no dispersion, so it binds large fragments too weakly. A star marks what is adsorbed. Each fragment is alone in its cell on a clean face, where a film that grows is crowded and rough. Energies are electronic, with no zero-point energy unless they say so. The slab is Ta48N48, with its lowest 56 atoms held, in a cell of 1.12 nm² by 27.5 Å, with a dipole correction. Its k-mesh is 2×2 shifted for structures and 3×3 shifted for energies, which are extrapolated from a Gaussian smearing of 0.2 eV. Each energy had a search for lower electronic states. rev-vdW-DF2's also tested for a magnet, and the other methods have spin only where it found one. Wavenumbers are with the slab held still, so by the reduced mass the stretch of a bond to one of its atoms is too low, by up to about half where that atom is much the lighter. Reactants and products are each at their lowest found, and apart, from runs that aren't among those timed here. For a metal complex that any cycle doses, a whole silane, H2, O2, O3 and N2O, that is only among the forms in which it lands from the gas. Atoms count as bonded within 1.22 times the sum of their covalent radii plus 0.1 Å, and hollows of different stacking aren't told apart.", "search": "The learned potential PET-MAD began 36 scans and 80 guesses with the bonds half made, and refined the lowest, which it also tried at 24 other places. Another learned potential climbed from 32 copies of the lowest tops. DFT tried 2 of the lowest paths, and a lower one may exist. Moves between sites and conformers are taken to be faster than the step. One calculator jumped between all these structures, which is the likely cause of any warning on its trajectory's energy.", "known_errors": ["Against 15 barriers of small molecules on Ru, Rh, Ir and NiAl, derived from measurements (three are those of functionals that match molecular beams, one of them RPBE), the mean absolute error was 0.41 eV (46% of the mean size) in rev-vdW-DF2, 0.50 (55%) in r²SCAN+rVV10, 0.35 (39%) in optB88-vdW and 0.16 (18%) in RPBE. On average rev-vdW-DF2 put the 7 from the gas 0.56 eV (77%) too low, the 5 splittings on the surface 0.29 eV (31%) too low and the 3 recombinations 0.28 eV (22%) too high. In rev-vdW-DF2, 29 differences between them of over 0.2 eV (0.87 on average) were 58% off, and 86% had the right sign. So rev-vdW-DF2 missed our pass mark (0.2 eV and 25%, with differences under 50% off and 85% right in sign). RPBE met it. Trends between faces are barely tested. No measured case had a halogen, a precursor or a large ligand, or was on Mo or a silicide.", "In all 26 whole reactions that were checked against tabulated enthalpies (of metal halides, carbonyls and RuO₄), all four methods put the way from the gaseous precursor to the film too far uphill, by a mean 1.6 to 1.9 eV a molecule (47% to 57% of the mean size). Their spread doesn't show this error, and how it's shared among the steps is unknown.", "A random 162 steps were searched again on PET-MAD alone, about three times as hard and from another seed. In rev-vdW-DF2 its top was over 0.1 eV lower (about 14% of a typical barrier) in 24, and that much higher in 11. Only 10 of the lower ones were converged saddles that lead to the products, and those were at most 0.5 eV lower.", "As a test of the program alone, VASP made r²SCAN+rVV10 single points on the same structures for 1099 steps of smaller fragments without spin. Its barriers differed from our DFT code's by a mean 0.004 eV (0.6% of their mean size), and by at most 0.03."], "outcome": "On the lowest proposed path DFT couldn't converge this step's saddle, so the barrier is only an estimate, which may be too high or too low. The top is no stationary point: DFT relaxed it with its reacting coordinates held where PET-MAD's path was highest, and with springs on any other bond within the adsorbate that was about to part. ", "in_rev-vdW-DF2": {"apart": {"Ta(CH3)3Cl2*": "Ta to 1 N and 4 Ta; C to 1 Ta; H to 1 Ta; Cl to 1 Ta (×2)", "H*": "H to 2 Ta", "Ta(CH3)3Cl*": "Ta to 1 N and 3 Ta; C to 1 Ta; H to 1 Ta; Cl to 1 Ta"}, "at_the_top": {"bonds_to_the_slab_Å": {"Ta1–N(s)": [2.1], "Ta1–Ta(s)": [2.96, 2.97, 3.6], "C6–Ta(s)": [2.4], "H7–Ta(s)": [2.11], "Cl14–Ta(s)": [2.65], "Cl15–Ta(s)": [2.52]}, "own_bonds_Å": {"Ta1–C2": 2.19, "Ta1–C6": 2.25, "C6–H7": 1.15, "Ta1–C10": 2.23, "Ta1–Cl15": 2.48, "Cl14–H16": 1.36}, "bader_charge_e": -0.28, "bader_charges_e": {"Ta1": 1.81, "C2": -0.42, "C6": -0.56, "C10": -0.39, "Cl14": -0.4, "Cl15": -0.61}, "work_function_eV": {"clean": 4.28, "with_it": 4.4}, "d_band_centre_of_the_bonded_atoms_when_clean_eV": 0.9, "largest_move_of_a_slab_atom_Å": 0.19, "wavenumbers_cm-1": "238i 48 63 72 87 118 123 142 147 166 174 190 220 243 255 265 285 310 356 421 435 482 505 531 564 578 663 689 702 1123 1162 1262 1281 1354 1364 1386 1406 1417 1994 2445 2881 2894 2919 2945 2972 2986 3005 3043"}}, "notes": ["HCl* has no energy, as it relaxed to Cl* + H*."], "run_times": ["a search for a fragment's poses with the learned potential PET-MAD (111 atoms): 1,951 s on 16 vCPUs (AMD EPYC).", "a search for a step's saddles with the learned potential PET-MAD (112 atoms): 3,366 s on 16 vCPUs (AMD EPYC).", "rev-vdW-DF2 search for a saddle and its ends in our DFT code, with the learned potential PET-MAD choosing the steps (112 atoms): 17,259 s on 16 vCPUs (AMD EPYC).", "rev-vdW-DF2 relaxation of a slab in our DFT code (96 atoms): 72 s on 16 vCPUs (AMD EPYC).", "rev-vdW-DF2 single point on a slab in our DFT code, with a search for lower electronic states, 3 runs (96 to 112 atoms): 88 to 674 s each on 16 vCPUs (AMD EPYC, Intel Xeon).", "r²SCAN+rVV10 single point on a slab in our DFT code, with a search for lower electronic states, 2 runs (96 to 112 atoms): 280 to 320 s each on 16 vCPUs (AMD EPYC).", "optB88-vdW single point on a slab in our DFT code, with a search for lower electronic states, 2 runs (96 to 112 atoms): 127 to 147 s each on 16 vCPUs (AMD EPYC, Intel Xeon).", "RPBE single point on a slab in our DFT code, with a search for lower electronic states, 2 runs (96 to 112 atoms): 103 to 172 s each on 16 vCPUs (AMD EPYC, Intel Xeon).", "searches for saddles and their ends with a learned potential, and not DFT (112 atoms): 39 s on one shared H100.", "rev-vdW-DF2 force constants of an adsorbate by finite differences in our DFT code, 3 runs (112 atoms): 1,467 to 2,423 s each on 16 vCPUs (Intel Xeon)."]}